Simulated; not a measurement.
{"formula": "Rb3LiMn2Cl8", "space_group": "P-3m1", "property": "orbital make-up of the electronic states", "method": {"name": "r²SCAN+U+rVV10 (U = 1.7 eV on Mn), with Löwdin's projections of the states", "program": "our DFT code", "known_error": "In our tests on eleven compounds of Cr to Ni, VASP's U, which acts on other orbitals than our DFT code's, gave the d states 1 to 9 points more of the valence edge, in one made the lowest empty state another band's, and moved the d states' centre up by up to 0.4 eV and the anion's p down by up to 0.6 in the five where those were compared, while another choice of orbitals often changes a share by 10 to 60% of itself."}, "notes": ["Our DFT code projects the states on free atoms' orbitals, made orthogonal by Löwdin's method, and our own script averages over energy, so counts and shares are approximate.", "A shell's centre is the mean energy of the middle 80% of its filled states, over all its element's atoms, and its marks are the means around their 10% and 90% points. Its count includes its share of the bonds, so a formally empty shell has one too.", "Energies are from the valence-band top, and states are counted down to −12 eV, or −17 for Rb 4p and Cl 3p. A shell may have gaps between its marks, so its centre is a mean and needn't be a level. Weight in a distant band can pull a mark far out, and the centre too.", "The U lowers the filled states of the shell that it acts on and raises the empty ones, so these figures depend on its size.", "The shares of the highest filled and the lowest empty state are means over any states that are degenerate with them. Those within 0.3 eV can differ, since a flatter band nearby can outweigh that state.", "The rest of the states lies in shells that aren't named, such as most elements' outer s, or in no orbital, as between the atoms. At the lowest empty state it is so large that the named shells are a poor description. Most metals' empty p shells aren't projected on, so their neighbours' counts and shares take in part of that weight.", "These states are calculated without spin–orbit coupling, which would split Rb 4p.", "The remaining notes are on the crystal's structure and ground state.", "In our tests on five chlorides and bromides, the gap in r²SCAN with a U was up to 1.5 eV too narrow.", "r²SCAN+U+rVV10 can choose the wrong magnetic order, or give one to a crystal that really has none."], "structure": {"cell": {"a": 7.065, "c": 9.139}, "sites": [["Rb", "1a", 0, 0, 0], ["Rb", "2d", "1/3", "2/3", 0.3841], ["Li", "1b", 0, 0, 0.5], ["Mn", "2d", "1/3", "2/3", 0.7936], ["Cl", "2d", "1/3", "2/3", 0.0454], ["Cl", "6i", 0.1609, 0.8391, 0.6766]], "relaxed_in": "r²SCAN+U+rVV10 (U = 1.7 eV on Mn)", "starting_structure": "a calculated one from the Alexandria database"}, "values": {"filled_shells": {"Rb 4p": {"electrons_per_atom": 6.0, "centre_eV": -9.24, "lower_mark_eV": -9.5, "upper_mark_eV": -9.1}, "Mn 3d": {"electrons_per_atom": 5.2, "centre_eV": -2.4, "lower_mark_eV": -3.7, "upper_mark_eV": -0.3}, "Cl 3p": {"electrons_per_atom": 5.7, "centre_eV": -1.87, "lower_mark_eV": -3.5, "upper_mark_eV": -0.7}}, "shares_within_0.3_eV_of_the_valence_band_top_percent": {"Cl 3p": 66, "Mn 3d": 32, "the rest": 2}, "shares_within_0.3_eV_of_the_conduction_band_bottom_percent": {"Mn 3d": 63, "Cl 3p": 5, "the rest": 33}, "shares_of_the_highest_filled_state_percent": {"Cl 3p": 69, "Mn 3d": 30, "the rest": 1}, "shares_of_the_lowest_empty_state_percent": {"Mn 3d": 24, "Cl 3p": 3, "the rest": 73}}, "ground_state": {"method": "r²SCAN+U+rVV10", "program": "our DFT code", "energy_above_hull_meV_per_atom": 61, "magnetic_order": "antiferromagnetic"}, "notes_on_the_results": {"notes": ["The highest energy at which Rb 4p holds most of the states is −9.08 eV, and the next band begins 4.85 eV above that."]}, "run_times": {"this_property": ["Our DFT code, r²SCAN+U+rVV10 single point with density of states (28 atoms, 36 k-points, 240-point k-mesh for the density of states, spin-polarised): 3.3 min on 16 vCPUs (Intel Xeon)."]}}